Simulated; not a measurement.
{"formula": "K2Sn2S5", "space_group": "C2/c", "property": "orbital make-up of the electronic states", "method": {"name": "r²SCAN+rVV10, with Löwdin's projections of the states", "program": "our DFT code", "known_error": "In our tests on 61 crystals, our DFT code and VASP agreed within 0.05 eV on a centre and 1 point on a share nine times in ten, but another choice of orbitals often changes a share by 10 to 60% of itself, and typically moves a centre by 0.1 eV, or by 0.3 for an early metal's d and 0.7 for a metal's p."}, "notes": ["Our DFT code projects the states on free atoms' orbitals, made orthogonal by Löwdin's method, and our own script averages over energy, so counts and shares are approximate.", "A shell's centre is the mean energy of the middle 80% of its filled states, over all its element's atoms, and its marks are the means around their 10% and 90% points. Its count includes its share of the bonds, so a formally empty shell has one too.", "Energies are from the valence-band top, and states are counted down to −17 eV. A shell may have gaps between its marks, so its centre is a mean and needn't be a level. Weight in a distant band can pull a mark far out, and the centre too.", "The shares of the highest filled and the lowest empty state are means over any states that are degenerate with them. Those within 0.3 eV can differ, since a flatter band nearby can outweigh that state.", "The rest of the states lies in shells that aren't named, such as most elements' outer s, or in no orbital, as between the atoms. Most metals' empty p shells aren't projected on, so their neighbours' counts and shares take in part of that weight.", "These states are calculated without spin–orbit coupling, which would split Sn 5p.", "The remaining notes are on the crystal's structure and ground state.", "The gap in r²SCAN+rVV10 is typically 20 to 30% too narrow, by our tests."], "structure": {"cell": {"a": 11.04, "b": 7.705, "c": 11.628, "beta": 108.19}, "sites": [["K", "8f", 0.2219, 0.1653, 0.3177], ["Sn", "8f", 0.0934, 0.3419, 0.9416], ["S", "4e", 0, 0.8236, 0.25], ["S", "8f", 0.02, 0.3677, 0.1191], ["S", "8f", 0.1965, 0.0476, 0.0396]], "relaxed_in": "r²SCAN+rVV10", "starting_structure": "a calculated one from the Materials Project"}, "values": {"filled_shells": {"K 3p": {"electrons_per_atom": 6.0, "centre_eV": -12.71, "lower_mark_eV": -12.9, "upper_mark_eV": -12.3}, "Sn 5s": {"electrons_per_atom": 1.2, "centre_eV": -7.71, "lower_mark_eV": -13.2, "upper_mark_eV": -5.1}, "Sn 5p": {"electrons_per_atom": 2.0, "centre_eV": null, "lower_mark_eV": null, "upper_mark_eV": -1.8}, "S 3p": {"electrons_per_atom": 4.8, "centre_eV": -1.74, "lower_mark_eV": -4.6, "upper_mark_eV": -0.4}}, "shares_within_0.3_eV_of_the_valence_band_top_percent": {"S 3p": 96, "Sn 5p": 1, "the rest": 3}, "shares_within_0.3_eV_of_the_conduction_band_bottom_percent": {"S 3p": 48, "Sn 5s": 32, "Sn 5p": 7, "the rest": 12}, "shares_of_the_highest_filled_state_percent": {"S 3p": 96, "Sn 5p": 1, "Sn 5s": 1, "the rest": 3}, "shares_of_the_lowest_empty_state_percent": {"S 3p": 37, "Sn 5s": 27, "Sn 5p": 4, "the rest": 32}}, "ground_state": {"method": "r²SCAN+rVV10", "program": "our DFT code", "energy_above_hull_meV_per_atom": 0, "magnetic_order": "none"}, "notes_on_the_results": {"notes": ["Part of Sn 5p lies far down, among the s bands, which pull its lower mark down to −12.3 eV, and can pull its centre too, which comes out at −5.41 eV, so neither is given as a value.", "The highest energy at which K 3p holds most of the states is −12.38 eV, with no empty range between that and the next filled states."]}, "run_times": {"this_property": ["Our DFT code, r²SCAN+rVV10 single point with density of states (18 atoms, 48 k-points, 405-point k-mesh for the density of states): 43 s on 16 vCPUs (AMD EPYC)."]}}